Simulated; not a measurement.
{"formula": "Bi7O5F11", "space_group": "C2", "property": "a calculation that gave no result", "of": "a U for most anions' p and metals' d shells, and the gap", "method": {"name": "ACBN0, starting from the crystal as relaxed in r²SCAN", "program": "Octopus 16.4", "in_general": "ACBN0 gives most anions' p shells and most metals' filled or filling d shells a U, from their Hartree–Fock energy, self-consistently in PBEsol without spin–orbit coupling. Its orbitals aren't orthogonalised, which can change gaps by 1 eV. A magnet starts from its ground state's order, and its orbitals' states aren't searched. On 67 crystals, four magnetic, our tests missed measured gaps by 0.5 eV on average, and by up to 2.4. Our own scripts read the gaps from them."}, "notes": ["Its times may leave out other runs that it had begun."], "structure": {"cell": {"a": 13.547, "b": 5.536, "c": 9.178, "beta": 95.73}, "sites": [["Bi", "2a", 0, 0, 0], ["Bi", "4c", 0.0693, 0.6078, 0.7119], ["Bi", "4c", 0.1251, 0.0232, 0.4206], ["Bi", "4c", 0.193, 0.5953, 0.1392], ["O", "2b", 0, 0.8096, 0.5], ["O", "4c", 0.0573, 0.8233, 0.2257], ["O", "4c", 0.107, 0.7295, 0.9499], ["F", "2b", 0, 0.3037, 0.5], ["F", "4c", 0.0578, 0.3321, 0.2169], ["F", "4c", 0.1418, 0.972, 0.6918], ["F", "4c", 0.179, 0.2434, 0.981], ["F", "4c", 0.1894, 0.6587, 0.4643], ["F", "4c", 0.2439, 0.9671, 0.2419]], "relaxed_in": "r²SCAN", "starting_structure": "a measured one from the Crystallography Open Database"}, "notes_on_the_results": {"notes": ["The calculation was stopped at our limit on time or memory, which doesn't show that ACBN0 fails here."]}, "run_times": {"this_calculation": ["Octopus, PBEsol ACBN0 self-consistent DFT+U ground state, unfinished (23 atoms, 16 k-points, 44×44×54 real-space grid): 5.8 h on 16 vCPUs (AMD EPYC)."]}}